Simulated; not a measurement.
{"formula": "Ti5Al2C3", "space_group": "R-3m", "property": "dilute substitutional solute", "of": {"solute": "Rh"}, "method": {"name": "r²SCAN supercell, relaxed in a fixed cell and corrected for its strain", "program": "dft", "known_error": "In pure non-magnetic metals, plain r²SCAN missed 22 measured heats of solution by 0.13 eV on average and up to 0.5, 32 changes of volume by 0.6 Å³ and up to 3.8, with transition metals' the worst, and 18 bindings with a vacancy by 0.07 eV and up to 0.2, and all three heats at saturation were 0.3 to 0.7 eV too high; no compound was checked."}, "notes": ["One atom of Rh took the place of one of Al or C or Ti in a supercell of 90 atoms that repeats every 9.2 Å, and the atoms were relaxed in the fixed cell. Each of six unlike sites was calculated.", "An element's sites are numbered in the order in which the structure lists them."], "caution": "Some of these results are doubtful; see the notes after them.", "values": {"replaces": "Al", "heat_of_solution_from_its_element_eV": -0.31, "chemical_potential_of_the_replaced_atom_for_that_heat_from_its_element_eV": -0.78, "heat_of_solution_at_saturation_eV": 1.55, "change_of_volume_Å3_per_solute_atom": -3.3}, "structure": {"cell": {"a": 3.064, "c": 48.534}, "sites": [["Ti", "3a", 0, 0, 0], ["Ti", "6c", 0, 0, 0.1903], ["Ti", "6c", 0, 0, 0.2845], ["Al", "6c", 0, 0, 0.0961], ["C", "3b", 0, 0, 0.5], ["C", "6c", 0, 0, 0.36]], "relaxed_in": "r²SCAN", "starting_structure": "a calculated one from the Materials Project"}, "ground_state": {"method": "r²SCAN", "program": "dft", "energy_above_hull_meV_per_atom": 0, "magnetic_order": "none"}, "notes_on_the_results": {"notes": ["Its heat of solution on Al is −0.31 eV, counted from fcc Rh (space group Fm-3m), so dissolving it gives off heat. That is for the growth of the host that favours the solute most, with a chemical potential, counted from the element at 0 K, of −0.78 eV for Al, in equilibrium with solid Ti₃AlC₂ from the Materials Project and solid Ti₃C₂ from Alexandria. The heat would be 0.49 eV on C2, 0.76 eV on Ti2, 0.82 eV on Ti3, 3.17 eV on Ti1 and 3.31 eV on C1, in the growth that favours each. So those differences needn't be site preferences. The Rh prefers the site of Al to that of C2 by 0.80 eV where the host is grown poorest in Al or C, and the site of Al to that of Ti2 by 0.67 eV where it is poorest in Ti. At saturation the heat on Al is 1.55 eV, with chemical potentials, counted from the elements at 0 K, of −1.87 eV for Rh and −0.78 eV for Al, in equilibrium with solid Ti₂AlC from the Materials Project, solid Ti₃RhAl₂C (structure by analogy) and solid Ti₃C₂ from Alexandria. That heat depends on how stable solid Ti₃RhAl₂C and solid Ti₃C₂ really are, for which only a predicted structure was used. The higher the heat at saturation, the less dissolves.", "With the Rh on Al, relaxing moves the nearest atoms: 6 Ti by 0.02 Å inwards; 6 Al by 0.10 Å inwards. The Rh ends 0.02 Å off the site, and as nearest neighbours has 6 Ti at 2.87 Å and 6 Al at 2.97 Å. By the cell's stress and the host's bulk modulus, each atom of Rh would shrink the crystal by 3.3 Å³, or 25% of a mean atom's volume. The Rh itself has next to no moment. The cell has a net moment of 0.78 μB. The heat is that of this magnetic state, though a real metal may screen such moments, and the functional may overstate them.", "On C2 the Rh would change the volume by +8.3 Å³, ends 2.95 Å off the site, and has 3 Al at 2.31 Å and 3 Ti at 2.58 Å. On Ti2 it would change the volume by −5.2 Å³, and has 3 C at 2.18 Å. On Ti3 it would change the volume by −5.5 Å³, and has 3 C at 2.17 Å. On Ti1 it would change the volume by −1.4 Å³, and has 6 C at 2.21 Å.", "No site between the atoms was calculated. Each cell was relaxed again after the Rh had been pushed 0.3 Å off its place, so that no symmetry could hold it. That lowered the cell's energy by 2.23 eV for the lone Rh on C2 and 0.78 eV for the lone Rh on C1, and the results above are for those forms. A lower form may still have been missed. Zero-point motion and the entropy of vibrations are left out."]}, "run_times": {"this_property": ["Choice of a supercell: 3 s on 16 vCPUs (AMD EPYC).", "r²SCAN single point, 3 runs (10 atoms, 1,080 k-points): 27 to 44 s each on 4 vCPUs (AMD EPYC), summing to 1.8 min.", "r²SCAN single point, 16 runs (90 atoms): from 49 s (15 k-points, spin-polarised) to 10 min (120 k-points, spin-polarised) on 16 vCPUs, summing to 50 min.", "r²SCAN relaxation in a fixed cell, 21 runs (90 atoms, 15 k-points): from 33 s (4 steps) to 3.3 min (spin-polarised, 5 steps) on 16 vCPUs (AMD EPYC), summing to 34 min.", "Together these used 23 vCPU-hours.", "Its runs, timed or not, include those on the perfect crystal, but not any shared ones behind its elements' energies and its competing phases."]}}